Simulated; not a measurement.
{"formula": "SrCl2", "space_group": "Fm-3m", "property": "relaxed structure and ground state", "method": {"name": "r²SCAN0", "program": "dft", "in_general": "The crystal is relaxed with density functional theory in a plane-wave PAW code, using r²SCAN0, a hybrid of r²SCAN with a quarter of exact exchange, with spin. DFT starts from a learned potential's guess (PET-MAD or PET-OMat) where that lies near the starting structure, and from the starting structure too where the guess goes far. A few collinear magnetic orders are tried wherever a moment survives, and the relaxation keeps the starting symmetry unless such an order lowers it. All this is at 0 K, for perfectly ordered crystals, without zero-point energy, spin–orbit coupling, a Hubbard U or long-range dispersion forces. Here r²SCAN relaxes each crystal first and searches its magnetic orders. r²SCAN0 then relaxes it again on a coarser k-mesh, and its energy is corrected to the usual mesh by the change that r²SCAN shows between the two. In HSE06, where we tested it, that leaves an error of about 2 meV per atom in an insulator, and up to 20 in a metal. Where both functionals give a crystal no moments and a gap of over 0.15 eV, and r²SCAN shows that the coarser mesh displaces its structure, that is corrected in the same way."}, "values": {"volume_Å3_per_atom": 28.33, "density_g_per_cm3": 3.1, "formation_energy_eV_per_atom": -2.902, "band_gap_eV": 7.66, "least_direct_gap_eV": 7.83, "magnetic_order": "none"}, "structure": {"cell": {"a": 6.979}, "sites": [["Sr", "4a", 0, 0, 0], ["Cl", "8c", 0.25, 0.25, 0.25]], "relaxed_in": "r²SCAN0", "starting_structure": "a measured one from the Crystallography Open Database", "before_relaxation": {"space_group": "Fm-3m", "cell": {"a": 6.971}, "sites": [["Sr", "4a", 0, 0, 0], ["Cl", "8c", 0.25, 0.25, 0.25]]}}, "measured": ["Measured at an unlisted temperature: a = 6.971 Å (Brauer and Müller, Zeitschrift für anorganische und allgemeine Chemie 295, 218, 1958; COD 1541509). The relaxed volume is 0.3% larger."], "notes_on_the_results": {"notes": ["Relaxed SrCl₂: space group Fm-3m, 3 atoms in the primitive cell, 28.33 Å³ per atom, 3.10 g/cm³", "Neighbours: Sr has 8 Cl at 3.02 Å [SrCl₈ cube]. Cl has 4 Sr at 3.02 Å.", "Formation energy: −2.902 eV per atom, from fcc Sr (space group Fm-3m, ferromagnetic in the lowest state that our search found in r²SCAN0, unlike the real metal) and Cl₂ molecules.", "Magnetism: no moments.", "r²SCAN had relaxed the crystal to 28.52 Å³ per atom.", "Band gap (r²SCAN0): 7.66 eV, indirect, from X to Γ. The least direct gap is 7.83 eV, at X. On this structure r²SCAN's gap is 5.96 eV, and its least direct gap is 5.99 eV."]}, "run_times": {"this_calculation": ["r²SCAN single point, 4 runs (3 atoms): from 1 s to 4 s (both of those: 432 k-points) on 4 vCPUs (Intel Xeon), summing to 9 s.", "r²SCAN relaxation (3 atoms, 5×5×5 k-mesh, 3 steps): 6 s on 4 vCPUs (Intel Xeon).", "r²SCAN0 relaxation (3 atoms, 4×4×4 k-mesh, 3 steps): 13 s on 16 vCPUs (Intel Xeon).", "r²SCAN single point with band energies, 2 runs (3 atoms, 5×5×5 k-mesh): 1 s (bands at 18 k-points) and 2 s (bands at 47 k-points) on 4 vCPUs (Intel Xeon).", "r²SCAN0 single point (3 atoms, 4×4×4 k-mesh): 3 s on 16 vCPUs (Intel Xeon).", "Together these used 5.5 vCPU-minutes."]}}